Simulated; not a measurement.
{"formula": "CaAuBi", "space_group": "R3m", "property": "band gap", "method": {"name": "HSE06, without phonons or spin–orbit coupling, but for the values that name the coupling", "program": "dft", "known_error": "In our tests HSE06 closed several narrow gaps, of up to 0.3 eV, and an optical one of 0.75 eV. A zero can also be false where the real crystal has a lower symmetry."}, "structure": {"cell": {"a": 4.762, "c": 24.781}, "sites": [["Ca", "3a", 0, 0, 0], ["Ca", "3a", 0, 0, 0.1665], ["Au", "3a", 0, 0, 0.2879], ["Au", "3a", 0, 0, 0.7643], ["Bi", "3a", 0, 0, 0.411], ["Bi", "3a", 0, 0, 0.5813]], "relaxed_in": "r²SCAN+rVV10", "starting_structure": "a calculated one from the Alexandria database"}, "values": {"band_gap_eV": 0.0, "band_gap_with_spin_orbit_eV": 0.0}, "ground_state": {"method": "r²SCAN+rVV10", "program": "dft", "energy_above_hull_meV_per_atom": 82, "band_gap_eV": 0.0, "band_gap_with_spin_orbit_eV": 0.0, "magnetic_order": "none"}, "notes_on_the_results": {"notes": ["When HSE06 is made self-consistent with spin–orbit coupling, there is still no gap.", "The remaining notes are on the crystal's structure and ground state.", "The crystal lies 82 meV per atom above another structure of this formula, a measured one (COD 1510599) in space group F-43m.", "Spin–orbit coupling takes the ground state's density of states at the Fermi level from 0.21 to 0.25 per eV per atom."]}, "run_times": {"this_property": ["HSE06 single point with band energies (6 atoms, 108 k-points, bands at 6 k-points): 43 s on 16 vCPUs (Intel Xeon).", "r²SCAN+SOC single point with band energies (6 atoms, 196 k-points, with a search for the band edges over many further k-points): 12 s on 16 vCPUs (AMD EPYC).", "HSE06+SOC single point with band energies (6 atoms, 108 k-points, bands at 3 k-points): 2.7 min on 16 vCPUs (AMD EPYC).", "r²SCAN single point, 2 runs (6 atoms): 7 s (64 k-points) and 26 s (578 k-points) on 4 vCPUs (Intel Xeon).", "r²SCAN single point with band energies (6 atoms, 256 k-points, bands at 154 k-points): 33 s on 4 vCPUs (Intel Xeon).", "Together these used 63 vCPU-minutes."]}}